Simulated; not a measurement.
{"formula": "Ca2Au2Sb", "space_group": "Immm", "property": "Mössbauer parameters", "of": {"nucleus": "121Sb"}, "method": {"name": "r²SCAN+rVV10", "program": "dft", "known_error": "In our tests its isomer shifts missed 16 measured ones by 0.5 mm/s on average, and its quadrupole couplings missed 83 measured ones of various elements, three of them Sb's, by 10% in the median."}, "notes": ["The parameters are for atoms at rest. Velocities are for the γ ray of 37.13 keV. The coupling is eQVzz, for the ground level's tabulated quadrupole moment Q of −543 mb (Stone, IAEA, INDC(NDS)-0833, 2021).", "The isomer shift is against InSb, from the density at the nucleus by a straight line that is fitted to the measured shifts of 16 sites. In our tests that line put InSb itself at +0.47 mm/s, and not at zero. How well it ranks similar crystals hasn't been tested.", "Spin–orbit coupling is left out, which can move the gradients at and beside Au and Sb. In our tests it moved some heavy elements' by next to nothing, and Bi's in Bi₂Se₃ by over half."], "structure": {"cell": {"a": 4.387, "b": 6.654, "c": 8.323}, "sites": [["Ca", "4i", 0, 0, 0.2896], ["Au", "4g", 0, 0.2948, 0], ["Sb", "2b", 0, 0.5, 0.5]], "relaxed_in": "r²SCAN+rVV10", "starting_structure": "a calculated one from the Alexandria database"}, "values": {"sites": {"Sb": {"isomer_shift_mm_per_s": 0.11, "quadrupole_coupling_mm_per_s": 7.89, "Vzz_1e21_V_per_m2": -18.0, "asymmetry": 0.73, "Vzz_axis": "along c"}}}, "ground_state": {"method": "r²SCAN+rVV10", "program": "dft", "energy_above_hull_meV_per_atom": 87, "magnetic_order": "none"}, "notes_on_the_results": {"notes": ["By Löwdin's projections, Sb's valence shell holds 1.68 s and 3.97 p electrons, of which the p orbital along the axis of Vzz holds 1.43 electrons, and the two across it 1.27 each on average. These counts move charge from anions to cations, so they compare only between sites with like neighbours, and to about 0.03 electron. In our tests an imbalance of under 0.2 electron followed the gradient poorly. In a few test crystals an s electron was worth about −19 mm/s of shift, and a p electron +1."]}, "run_times": {"this_property": ["r²SCAN+rVV10 single point with electric field gradients, 2 runs (5 atoms): 8 s (1,536 k-points) and 31 s (3,200 k-points) on 16 vCPUs (Intel Xeon).", "r²SCAN+rVV10 single point (5 atoms, 768 k-points): 21 s on 4 vCPUs (Intel Xeon).", "Together these used 12 vCPU-minutes."]}}